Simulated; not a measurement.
{"material": "TiGa₃ on AlN(0001)", "family": "contacts to nitride semiconductors", "design": {"semiconductor": "AlN", "face": "(0001)", "contact": "TiGa3"}, "name": "TiGa₃ on AlN(0001)", "semiconductor": "AlN", "semiconductor_face": "(0001)", "contact": "TiGa3", "contact_structure": "relaxed from COD 1533859", "contact_space_group": "I4/mmm", "spin": "none, so any magnetic order is left out", "terminating_element": null, "segregated_element": null, "method": "Periodic cells of alternating semiconductor and contact, each with two interfaces and its own orientation of the contact, which takes the strain. The learned potential PET-MAD chose each cell's endings and arrangement. Our DFT code then relaxed all but the semiconductor's middle in r²SCAN (PAW, 480 eV). A barrier joins r²SCAN's Fermi level to the bulk's HSE06 band edges through the electrostatic potential in that middle, with spin–orbit coupling in the valence edge. It is the named face's, and the interface energy is the mean of that face's and the opposite one's. The interface energy is against the bulk semiconductor and the strained contact, whose strain energy is the learned potential's, at the chemical potentials given, which are in the middle of any range that is left free, and against the pure element for any added atoms. That with no reservoir has each cell at the potentials that favour it least, of those that the two crystals allow. A relaxation has settled once its forces are under 0.12 eV/Å and the next step promises under 0.03 eV, or once they are under 0.35 eV/Å and two steps have gained under 0.03 eV.", "check_against_measurements": {"summary": "This method failed its comparison with measurements on such contacts. Against published electron barriers of 13 contacts on GaN and AlN, it was 1.16 eV off (root mean square), though studies of n-type and p-type layers differ by more than that among themselves. Within one study, the difference between two contacts was 1.00 eV off, which is worse than the 0.42 eV of predicting none. AlGaN₂, BN, most compounds and interface energies are unchecked. That comparison came before the search was made to favour stoichiometric faces, and a rerun of most of its cases was still worse than predicting none. The calculated gaps of GaN and AlN are 3.15 and 5.61 eV, against a measured 3.43 (Liu et al., MRS Proceedings) and 6.02 (Physical Review B 82, 075208, 2010). So these values are this method's, and aren't known to be a real contact's.", "properties": {}}, "notes": ["with one cell, the barrier is that of the arrangement found, and another search could give a different one", "on this polar face the barrier is rough, as the potential's slope in the semiconductor's middle is followed in a straight line to the face", "every interface is clean and at 0 K; the search lets the outer 3 to 4 Å of each crystal mix, which for a reactive metal can take up most or all of the contact, as that may be only 11 Å thick", "the search is short and can miss the lowest arrangement, and the barriers have no image lowering or band bending", "the k-mesh is shifted to leave out the zone's centre, so states at a band's very edge aren't sampled; a negative barrier means that the Fermi level lies in the band, and its size is rough", "VASP supplied the band edges' small steps from the k-mesh to the true extrema, and the spin–orbit shift", "in choosing the cells, any more or less N than a stoichiometric face has was priced at whichever end of the semiconductor's range of chemical potentials favours it least", "the search could add or remove outer atoms, so the element that meets the contact needn't be the one that usually ends this face"], "electron_barrier_eV": 2.69, "hole_barrier_eV": 2.91, "hse06_band_gap_eV": 5.61, "interface_energy_J_per_m2": 1.8, "interface_energy_with_no_reservoir_J_per_m2": 2.05, "values_are": "means over the cells", "cells_without_a_result": 0, "barrier_standard_error_eV": 0.27, "barrier_standard_error_is": "from the 0.27 eV by which such a contact's cells usually scatter", "chemical_potentials_against_the_elements_eV": {"Al": -1.63, "N": -1.63, "Ti": -0.8, "Ga": -0.27}, "cells": [{"contact_face": "(001)", "contact_strains_percent": [1.1, -2.7], "area_angstrom2": 41.8, "formula": "Al45Ga32N45Ti9", "electron_barrier_eV": 2.69, "hole_barrier_eV": 2.91, "interface_energy_J_per_m2": 1.8, "rough_electron_barrier_at_the_opposite_face_eV": 2.09, "k_mesh": [6, 4, 1], "largest_force_eV_per_angstrom": 0.052, "relaxation_settled": true, "thickest_mixed_layer_angstrom": 0.0, "contact_atoms": 41, "contact_atoms_over_3.6_angstrom_from_the_semiconductors": 30, "structure_from_the_learned_potential": {"lattice_angstrom": [[0.0, 5.38, 0.0], [-7.765, -2.69, 0.0], [0.222, 1.527, 38.039]], "species": ["Ga", "Ga", "Ga", "Ti", "Ti", "Ti", "Ga", "Ga", "Ga", "Ga", "Ga", "N", "N", "N", "N", "N", "Al", "Al", "Al", "Al", "Al", "N", "N", "N", "N", "N", "Al", "Al", "Al", "Al", "Al", "N", "N", "N", "N", "N", "Al", "Al", "Al", "Al", "Al", "N", "N", "N", "N", "N", "Al", "Al", "Al", "Al", "Al", "N", "N", "N", "N", "N", "Al", "Al", "Al", "Al", "Al", "N", "N", "N", "N", "N", "Al", "Al", "Al", "Al", "Al", "N", "N", "N", "N", "N", "Al", "Al", "Al", "Al", "Al", "N", "N", "N", "N", "N", "Al", "Al", "Al", "Al", "Al", "N", "N", "N", "N", "N", "Al", "Al", "Al", "Al", "Al", "Ga", "Ga", "Ga", "Ga", "Ga", "Ga", "Ti", "Ti", "Ti", "Ga", "Ga", "Ga", "Ga", "Ga", "Ga", "Ga", "Ga", "Ga", "Ti", "Ti", "Ti", "Ga", "Ga", "Ga", "Ga", "Ga", "Ga", "Ga", "Ga", "Ga"], "cartesian_positions_angstrom": [[-4.135, 1.478, -14.433], [-6.782, -1.218, -14.439], [-1.578, 3.952, -14.312], [-4.201, -1.198, -14.322], [-6.72, 1.484, -14.313], [-1.577, 1.234, -14.291], [-3.035, -0.042, -12.252], [-0.091, -0.027, -12.247], [-5.947, 0.119, -12.241], [-4.953, 2.817, -12.243], [-1.524, 2.515, -12.148], [-4.682, 2.687, -10.288], [-6.19, -0.002, -10.282], [-3.096, -0.003, -10.278], [-0.011, -0.003, -10.271], [-1.549, 2.69, -10.241], [-3.127, 1.789, -9.671], [-7.742, -0.902, -9.662], [-6.221, 1.79, -9.659], [-4.65, -0.901, -9.661], [-1.554, 4.489, -9.647], [-7.76, -0.896, -7.788], [-3.111, 1.793, -7.794], [-4.654, -0.899, -7.786], [-6.215, 1.79, -7.784], [-1.553, 4.484, -7.778], [-1.554, 2.688, -7.168], [-4.661, 2.688, -7.164], [-6.209, -0.002, -7.163], [-7.764, -2.689, -7.161], [-3.106, 0.001, -7.162], [-6.211, -0.001, -5.281], [-3.107, 0.0, -5.28], [-4.659, 2.689, -5.282], [0.001, -0.0, -5.28], [-1.553, 2.688, -5.284], [-0.0, 1.793, -4.67], [-4.659, -0.898, -4.67], [-6.212, 1.792, -4.67], [-1.553, 4.482, -4.672], [-3.106, 1.793, -4.67], [0.0, 1.793, -2.781], [-4.659, -0.897, -2.781], [-6.212, 1.793, -2.781], [-1.553, 4.483, -2.781], [-3.106, 1.793, -2.781], [-6.212, 0.0, -2.193], [-3.106, 0.0, -2.193], [-4.659, 2.69, -2.193], [0.0, 0.0, -2.193], [-1.553, 2.69, -2.193], [-6.212, 0.0, -0.294], [-3.106, 0.0, -0.294], [-4.659, 2.69, -0.294], [0.0, 0.0, -0.294], [-1.553, 2.69, -0.294], [0.0, 1.793, 0.294], [-4.659, -0.897, 0.294], [-6.212, 1.793, 0.294], [-1.553, 4.483, 0.294], [-3.106, 1.793, 0.294], [0.0, 1.793, 2.193], [-4.659, -0.897, 2.193], [-6.212, 1.793, 2.193], [-1.553, 4.483, 2.193], [-3.106, 1.793, 2.193], [-6.212, 0.0, 2.781], [-3.106, 0.0, 2.781], [-4.659, 2.69, 2.781], [0.0, 0.0, 2.781], [-1.553, 2.69, 2.781], [-6.212, -0.0, 4.69], [-3.105, 0.001, 4.689], [-4.657, 2.69, 4.689], [-0.001, -0.0, 4.689], [-1.553, 2.692, 4.69], [-0.001, 1.793, 5.262], [-4.657, -0.896, 5.262], [-6.212, 1.794, 5.261], [-1.554, 4.484, 5.266], [-3.105, 1.793, 5.265], [-6.211, 1.796, 7.175], [-4.656, -0.894, 7.177], [-0.002, 1.794, 7.176], [-3.104, 1.793, 7.18], [-1.553, 4.486, 7.183], [-6.212, 0.001, 7.734], [-4.657, 2.691, 7.739], [-7.763, 2.691, 7.742], [-1.552, 2.693, 7.744], [-3.107, 0.002, 7.749], [-6.217, -0.008, 9.644], [-4.654, 2.684, 9.655], [-7.758, 2.687, 9.668], [-1.552, 2.692, 9.668], [-3.114, -0.001, 9.679], [-7.763, -0.897, 10.242], [-4.673, -0.909, 10.252], [-6.204, 1.77, 10.249], [-3.107, 1.795, 10.258], [-1.55, 4.48, 10.267], [-0.079, 4.254, 12.82], [-5.26, 1.542, 12.827], [-2.622, 4.269, 12.847], [-5.207, -1.141, 12.854], [-0.062, 1.586, 12.861], [-2.667, 1.6, 12.877], [-6.536, 2.937, 15.002], [-3.94, 0.238, 15.011], [-1.354, 2.902, 15.033], [-6.531, 0.241, 14.91], [-3.943, 2.925, 14.943], [-1.355, 0.217, 14.953], [-5.239, -1.094, 17.157], [-0.055, 4.259, 17.166], [-2.643, 1.561, 17.168], [-2.648, 4.251, 17.175], [-5.231, 1.594, 17.16], [-0.057, 1.576, 17.166], [-3.944, 2.933, 19.36], [-6.53, 0.245, 19.359], [-1.354, 0.215, 19.369], [-3.944, 0.242, 19.324], [-6.531, 2.934, 19.321], [-1.355, 2.907, 19.336], [-5.234, 1.627, 21.528], [-0.063, 1.551, 21.533], [-2.642, 4.264, 21.535], [-2.642, 1.556, 21.536], [-5.236, -1.063, 21.531], [-0.065, 4.264, 21.538]]}, "structure_relaxed_in_r2scan": {"lattice_angstrom": [[0.0, 5.38, 0.0], [-7.765, -2.69, 0.0], [0.158, 1.548, 38.06]], "species": ["Ga", "Ga", "Ga", "Ti", "Ti", "Ti", "Ga", "Ga", "Ga", "Ga", "Ga", "N", "N", "N", "N", "N", "Al", "Al", "Al", "Al", "Al", "N", "N", "N", "N", "N", "Al", "Al", "Al", "Al", "Al", "N", "N", "N", "N", "N", "Al", "Al", "Al", "Al", "Al", "N", "N", "N", "N", "N", "Al", "Al", "Al", "Al", "Al", "N", "N", "N", "N", "N", "Al", "Al", "Al", "Al", "Al", "N", "N", "N", "N", "N", "Al", "Al", "Al", "Al", "Al", "N", "N", "N", "N", "N", "Al", "Al", "Al", "Al", "Al", "N", "N", "N", "N", "N", "Al", "Al", "Al", "Al", "Al", "N", "N", "N", "N", "N", "Al", "Al", "Al", "Al", "Al", "Ga", "Ga", "Ga", "Ga", "Ga", "Ga", "Ti", "Ti", "Ti", "Ga", "Ga", "Ga", "Ga", "Ga", "Ga", "Ga", "Ga", "Ga", "Ti", "Ti", "Ti", "Ga", "Ga", "Ga", "Ga", "Ga", "Ga", "Ga", "Ga", "Ga"], "cartesian_positions_angstrom": [[-4.089, 1.425, -14.183], [-6.752, -1.249, -14.234], [-1.53, 3.958, -14.44], [-4.14, -1.246, -14.256], [-6.691, 1.454, -14.266], [-1.538, 1.252, -14.305], [-2.886, -0.135, -12.211], [-0.178, -0.111, -12.222], [-5.887, 0.143, -12.207], [-4.997, 2.848, -12.202], [-1.577, 2.646, -12.17], [-4.689, 2.688, -10.248], [-6.185, -0.002, -10.249], [-3.098, 0.002, -10.228], [-0.008, 0.001, -10.23], [-1.556, 2.686, -10.21], [-3.125, 1.79, -9.674], [-7.75, -0.901, -9.676], [-6.226, 1.789, -9.656], [-4.646, -0.901, -9.657], [-1.553, 4.488, -9.648], [-7.76, -0.895, -7.77], [-3.113, 1.795, -7.769], [-4.657, -0.9, -7.759], [-6.216, 1.79, -7.758], [-1.554, 4.484, -7.754], [-1.554, 2.688, -7.176], [-4.662, 2.688, -7.167], [-6.211, -0.002, -7.167], [-7.766, -2.688, -7.168], [-3.107, 0.002, -7.169], [-6.212, -0.001, -5.27], [-3.107, 0.001, -5.271], [-4.66, 2.689, -5.27], [-0.0, 0.002, -5.271], [-1.554, 2.688, -5.275], [-0.001, 1.794, -4.678], [-4.659, -0.897, -4.678], [-6.213, 1.793, -4.678], [-1.554, 4.482, -4.681], [-3.106, 1.793, -4.678], [0.0, 1.793, -2.781], [-4.659, -0.897, -2.781], [-6.212, 1.793, -2.781], [-1.553, 4.483, -2.781], [-3.106, 1.793, -2.781], [-6.212, 0.0, -2.193], [-3.106, 0.0, -2.193], [-4.659, 2.69, -2.193], [0.0, 0.0, -2.193], [-1.553, 2.69, -2.193], [-6.212, 0.0, -0.294], [-3.106, 0.0, -0.294], [-4.659, 2.69, -0.294], [0.0, 0.0, -0.294], [-1.553, 2.69, -0.294], [0.0, 1.793, 0.294], [-4.659, -0.897, 0.294], [-6.212, 1.793, 0.294], [-1.553, 4.483, 0.294], [-3.106, 1.793, 0.294], [0.0, 1.793, 2.193], [-4.659, -0.897, 2.193], [-6.212, 1.793, 2.193], [-1.553, 4.483, 2.193], [-3.106, 1.793, 2.193], [-6.212, 0.0, 2.781], [-3.106, 0.0, 2.781], [-4.659, 2.69, 2.781], [0.0, 0.0, 2.781], [-1.553, 2.69, 2.781], [-6.209, -0.0, 4.68], [-3.101, -0.0, 4.678], [-4.656, 2.689, 4.679], [0.002, -0.001, 4.678], [-1.55, 2.691, 4.68], [0.002, 1.791, 5.271], [-4.654, -0.896, 5.269], [-6.21, 1.794, 5.27], [-1.549, 4.484, 5.275], [-3.101, 1.792, 5.27], [-6.208, 1.796, 7.168], [-4.651, -0.894, 7.166], [0.004, 1.787, 7.168], [-3.096, 1.789, 7.168], [-1.547, 4.485, 7.178], [-6.209, -0.001, 7.752], [-4.648, 2.69, 7.751], [-7.757, 2.687, 7.776], [-1.545, 2.689, 7.761], [-3.102, -0.0, 7.772], [-6.215, -0.007, 9.639], [-4.639, 2.688, 9.642], [-7.75, 2.679, 9.694], [-1.543, 2.689, 9.657], [-3.109, -0.002, 9.685], [-7.758, -0.893, 10.279], [-4.677, -0.911, 10.272], [-6.175, 1.767, 10.27], [-3.094, 1.799, 10.274], [-1.552, 4.467, 10.29], [-0.119, 4.234, 12.855], [-5.312, 1.569, 12.78], [-2.632, 4.238, 12.852], [-5.227, -1.117, 12.807], [-0.092, 1.585, 12.851], [-2.697, 1.582, 12.855], [-6.569, 2.953, 15.025], [-3.961, 0.24, 15.024], [-1.388, 2.885, 15.067], [-6.553, 0.252, 14.876], [-3.983, 2.924, 14.884], [-1.382, 0.208, 14.934], [-5.264, -1.096, 17.201], [-0.084, 4.267, 17.204], [-2.679, 1.568, 17.208], [-2.675, 4.258, 17.204], [-5.265, 1.591, 17.199], [-0.087, 1.577, 17.206], [-3.969, 2.92, 19.406], [-6.556, 0.229, 19.409], [-1.378, 0.24, 19.405], [-3.971, 0.234, 19.357], [-6.551, 2.922, 19.352], [-1.381, 2.924, 19.322], [-5.27, 1.616, 21.589], [-0.069, 1.58, 21.548], [-2.682, 4.233, 21.547], [-2.69, 1.58, 21.544], [-5.25, -1.081, 21.583], [-0.078, 4.24, 21.526]]}}], "notes_on_the_results": {"notes": ["the search could add or remove atoms at the chemical potentials given, as if from a reservoir, and the interface energy includes what that gained; had the two crystals been their only source, with pure elements left over, the same cells would give 2.05 J/m², or less if those elements reacted in turn"]}, "run_times": ["structure search with the learned potential PET-MAD, 2 runs (73 to 131 atoms): 336 to 848 s each on 16 vCPUs (AMD EPYC).", "r²SCAN relaxation in our DFT code (131 atoms): 206 s on 16 vCPUs (Intel Xeon).", "r²SCAN single point in our DFT code (131 atoms): 475 s on 16 vCPUs (AMD EPYC)."]}